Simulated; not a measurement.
{"formula": "VS3", "space_group": "P2_1/m", "property": "lattice thermal conductivity", "of": {"temperature_K": 300}, "method": {"name": "the phonons' Boltzmann equation with three-phonon, four-phonon and isotope scattering but none by spins, and wave-like tunnelling between branches, on forces from r²SCAN+rVV10", "program": "The DFT code, phono3py 4.13 and FourPhonon 1.3, with our own scripts for the force constants", "known_error": "In our test of r²SCAN+rVV10 near 300 K on 14 crystals of layers or chains, and none of molecules, it was typically a factor of 1.4 from the measured value, and mostly too high. None of those was a metal or a magnet, or held hydrogen."}, "notes": ["The conductivity is a mean over directions, for the perfect lattice as it is at 0 K, whether or not that survives to this temperature.", "The force constants were fitted to the forces in 86 randomly displaced supercells, with Born charges found by perturbation theory with PBEsol+U, on the crystal as relaxed in that, with a U of 2.4 eV on V.", "Across weak bonds the value is the least sure: in three layered crystals, other random supercells moved it by 11 to 24%, and the ratio of the best direction to the worst by up to 37%.", "The strongest bonds set the cubic forces' share, which says little of a loosely held atom.", "The carriers' medians are weighted by the heat that each mode carries, and that of the free path needn't be the product of the other two. These medians follow whichever modes still carry the heat, so more scattering can raise them.", "The carriers' speed along a direction is only its part that way, and the figures that name no direction are of the mean.", "Branches are counted from the lowest at each wavevector.", "The phonons' mesh has 1,309 wavevectors, and a listed mode's share of the heat is that of all its equivalent wavevectors together. The modes nearest Γ also stand for the longer waves that the mesh misses, so their shares, and those of the lowest frequencies, depend on the mesh.", "Tunnelling between branches is in the conductivity, and is left out of the shares of the heat and of the medians.", "The grains' walls are taken to scatter every phonon. The values by axis within one grain have the bulk crystal's tunnelling.", "An element's sites are numbered in the order in which the structure lists them.", "The heat capacity and the diffusivity too are the vibrations' alone.", "Wavevectors q are in the reciprocal axes of the conventional cell.", "The remaining notes are on the crystal's structure and ground state.", "Without a U, the gap in r²SCAN+rVV10 of a compound with moments on an open d shell can be several times too narrow.", "r²SCAN+rVV10 can choose the wrong magnetic order, or give one to a crystal that really has none."], "caution": "The crystal's structure or ground state is in some doubt; see the notes after the results.", "values": {"conductivity_W_per_m_K": 8.0, "conductivity_by_axis_W_per_m_K": {"a": 9.6, "b": 13, "c": 1.4}, "principal_conductivities_W_per_m_K": [1.3, 9.6, 13], "isotopically_pure_conductivity_W_per_m_K": 8.1, "conductivity_in_100_nm_grains_W_per_m_K": 5.6, "conductivity_by_axis_within_one_100_nm_grain_W_per_m_K": {"a": 6.9, "b": 9.1, "c": 0.75}, "frequency_below_which_heat_is_carried_in_100_nm_grains_cm-1": {"50%": 95, "90%": 178}, "percent_of_heat_by_the_lowest_three_branches_in_100_nm_grains": 63, "lattice_thermal_diffusivity_mm2_per_s": 4.0, "isochoric_heat_capacity_MJ_per_m3_K": 2.0, "heat_carriers": {"median_free_path_nm": 28, "median_speed_km_per_s": 3.2, "median_lifetime_ps": 7.8, "percent_of_heat_capacity_that_carries_half_the_heat": 2.2}, "heat_carriers_along_the_best_direction": {"median_speed_km_per_s": 2.9, "median_lifetime_ps": 7.4, "percent_of_heat_capacity_that_carries_half_the_heat": 1.6}, "heat_carriers_along_the_worst_direction": {"median_speed_km_per_s": 1.7, "median_lifetime_ps": 35, "percent_of_heat_capacity_that_carries_half_the_heat": 0.07}, "frequency_below_which_heat_is_carried_cm-1": {"50%": 77, "90%": 165}, "percent_of_heat_by_frequency_cm-1": {"0 to 20": 9, "20 to 40": 14, "40 to 60": 19, "60 to 80": 13, "80 to 100": 10, "100 to 120": 9, "120 to 140": 8, "140 to 160": 6, "160 to 180": 5, "180 to 200": 3, "over 200": 4}, "percent_of_heat_by_branch": {"1": 26, "2": 24, "3": 22, "4": 7, "5": 5, "6": 4, "7 to 24": 12}, "modes_that_carry_the_most_heat": [{"branch": 2, "at": "q = (0, 1/17, 0)", "equivalent_wavevectors": 2, "frequency_cm-1": 18, "speed_km_per_s": 3.2, "lifetime_ps": 210, "percent_of_heat": 2.3}, {"branch": 2, "at": "q = (1/11, 0, 0)", "equivalent_wavevectors": 2, "frequency_cm-1": 19, "speed_km_per_s": 3.0, "lifetime_ps": 220, "percent_of_heat": 2.2}, {"branch": 1, "at": "q = (0, 1/17, 1/7)", "equivalent_wavevectors": 4, "frequency_cm-1": 20, "speed_km_per_s": 2.8, "lifetime_ps": 160, "percent_of_heat": 2.2}, {"branch": 3, "at": "q = (0, 1/17, 0)", "equivalent_wavevectors": 2, "frequency_cm-1": 38, "speed_km_per_s": 6.3, "lifetime_ps": 42, "percent_of_heat": 1.8}, {"branch": 3, "at": "q = (0, 1/17, 1/7)", "equivalent_wavevectors": 4, "frequency_cm-1": 41, "speed_km_per_s": 5.7, "lifetime_ps": 27, "percent_of_heat": 1.6}, {"branch": 3, "at": "q = (1/11, 1/17, 0)", "equivalent_wavevectors": 4, "frequency_cm-1": 49, "speed_km_per_s": 5.4, "lifetime_ps": 28, "percent_of_heat": 1.6}, {"branch": 3, "at": "q = (1/11, 1/17, −1/7)", "equivalent_wavevectors": 4, "frequency_cm-1": 49, "speed_km_per_s": 5.2, "lifetime_ps": 25, "percent_of_heat": 1.2}, {"branch": 3, "at": "q = (1/11, 1/17, 1/7)", "equivalent_wavevectors": 4, "frequency_cm-1": 51, "speed_km_per_s": 5.1, "lifetime_ps": 27, "percent_of_heat": 1.1}], "heat_capacity_weighted_anharmonic_linewidth_percent_of_frequency": 1.9, "cubic_forces_at_classical_thermal_displacements_percent_of_harmonic": 17, "four_phonon_percent_of_heat_carrying_phonons_scattering": 13, "tunnelling_percent_of_conductivity": 2}, "structure": {"cell": {"a": 4.859, "b": 3.341, "c": 8.851, "beta": 97.57}, "sites": [["V", "2e", 0.2143, 0.25, 0.3495], ["S", "2e", 0.0349, 0.25, 0.8182], ["S", "2e", 0.6263, 0.25, 0.8242], ["S", "2e", 0.7382, 0.25, 0.4535]], "relaxed_in": "r²SCAN+rVV10", "starting_structure": "a calculated one from the Alexandria database"}, "ground_state": {"method": "r²SCAN+rVV10", "program": "dft", "energy_above_hull_meV_per_atom": 23, "magnetic_order": "antiferromagnetic"}, "notes_on_the_results": {"notes": ["The direction of the lowest principal value lies 1° from the normal to a and b.", "The forces are those of the antiferromagnetic state that was calculated, at 0 K. Its spins then have less symmetry than the crystal, so the fit averages the force constants over their domains, and misses the harmonic forces by 1.2%. Heat that the spins carry is left out, and so is their scattering of phonons. That scattering would lower the lattice's part, above all where the spins are disordered. In our test at 300 K, MnF₂, MnO and MnTe, and NiO and Fe₂O₃ with a U, came out at 0.7 to 1.4 times their measured conductivities, but Cr₂O₃ at 3.4 times.", "The conductivity would be 23% higher without four-phonon scattering, and 3% lower in the relaxation-time approximation.", "Our own correction for the longest sound waves, which phono3py's mesh samples poorly, gives 9% of the conductivity.", "By the fitted force constants, the lowest optical mode at Γ is 81 cm⁻¹, with 92% of its kinetic energy on S (48% on S2 and 43% on S1); and the lowest mode of the waves that double the cell, at q = (0, 0, 1/2), is 19 cm⁻¹, moving the atoms mostly along a, with 65% of its kinetic energy on S (22% on S3 and 22% on S1) and 35% on V. Under 40 cm⁻¹ the fit can be off by tens of cm⁻¹, and can hide a weak instability.", "A separate calculation of its harmonic spectrum, by frozen waves, found no imaginary mode at its own wavevectors.", "The remaining notes are on the crystal's structure and ground state.", "Learned potentials relaxed some other structures of this formula and put them higher, and DFT didn't calculate them, so one may still be lower."]}, "run_times": {"this_property": ["Drawing of randomly displaced supercells: 2 s on 4 vCPUs (Intel Xeon).", "r²SCAN+rVV10 single point, 90 runs (spin-polarised): from 40 s (48 atoms, 24 k-points) to 5.9 min (80 atoms, 48 k-points) on 16 vCPUs, summing to 2.3 h.", "PBEsol+U single point, 4 runs (16 atoms, spin-polarised): from 8 s (24 k-points, light settings) to 12 s (32 k-points) on 4 vCPUs (AMD EPYC), summing to 37 s.", "PBEsol+U single point (16 atoms, 192 k-points, spin-polarised): 12 s on 16 vCPUs (AMD EPYC).", "PBEsol+U search for the lowest filling of the orbitals, 2 runs (16 atoms, 12 k-points, spin-polarised, light settings): 4 to 5 s each on 4 vCPUs (AMD EPYC).", "PBEsol+U relaxation, 2 runs (16 atoms, spin-polarised): 19 s (168 k-points, 2 steps) and 25 s (75 k-points, 9 steps) on 16 vCPUs (AMD EPYC).", "PBEsol+U single point with band energies, 3 runs (16 atoms, 168 k-points, spin-polarised): from 17 s (bands at 45 k-points) to 31 s (bands at 261 k-points) on 16 vCPUs (AMD EPYC), summing to 78 s.", "PBEsol+U DFPT permittivity and Born charges with their ground state (16 atoms, 90 k-points, 576-point k-mesh for the field's response in a reduced basis, spin-polarised): 7.0 min on 32 vCPUs (AMD EPYC).", "phono3py and FourPhonon, phonon Boltzmann transport with three-phonon scattering and randomly sampled four-phonon processes, after a fit of force constants to given forces (8 atoms, 1,309 three-phonon q-points): 4.8 min on 16 vCPUs (Intel Xeon).", "Together these used 43 vCPU-hours."]}}